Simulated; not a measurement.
{"formula": "Au6GaAl3", "space_group": "P2_1/m", "property": "relaxed structure and formation energy", "method": {"name": "r²SCAN", "program": "our DFT code", "known_error": "On alloys and other crystals with few anions or none in our tests, it missed measured formation enthalpies by 0.05 eV per atom and volumes by 1.5% on average. Its competing phases and elements may have used any of our builds. Put on one zero, their energies agreed within 0.13 meV per atom in nine of ten, but about one magnetic run in fifty ended in another state."}, "notes": ["DFT took every step of the relaxation. No distortion of lower symmetry was looked for, except any that an order of spins or orbitals brings, so the crystal may be unstable against one.", "The values with spin–orbit coupling rest on a further run, with no atom moved. All the others leave it out. In our tests on six compounds, our DFT code and VASP differed by 0.01 eV per atom on average in the coupling's effect on the formation energy.", "The hull is built from a list of measured and predicted phases of these elements, in the same method. Most of those were relaxed by a learned potential and then loosely by DFT, which in a few left the potential's cell as it was.", "In our tests the cohesive energies of 22 transition metals missed by 0.4 eV per atom on average, and a compound carries its elements' errors in proportion.", "The states at the Fermi level are averaged over about 0.1 eV.", "A label such as Au1 counts that element's sites, in the structure's order.", "The formation energy is relative to fcc Au, α-Ga and fcc Al.", "Our list of phases has no other structure of this formula, so none was compared."], "caution": "Some of these results are doubtful; see the notes after them.", "values": {"formation_energy_eV_per_atom": -0.276, "energy_above_hull_meV_per_atom": 51, "cohesive_energy_eV_per_atom": 3.69, "band_gap_eV": 0.0, "states_at_fermi_level_per_eV_per_atom": 0.23, "unenhanced_sommerfeld_coefficient_mJ_per_K2_per_mol_of_atoms": 0.55, "density_g_per_cm3": 12.73, "volume_Å3_per_atom": 17.38, "magnetic_order": "none", "formation_energy_with_spin_orbit_eV_per_atom": -0.29, "band_gap_with_spin_orbit_eV": 0.0, "states_at_fermi_level_with_spin_orbit_per_eV_per_atom": 0.23, "dimensions_of_bonding": 3, "is_polar": false, "nearest_neighbours_Å": {"Au–Al": 2.52, "Au–Ga": 2.57}, "neighbours": {"Au1": "2 Al at 2.64 Å, 2 Ga at 2.68 Å and 6 Au at 2.87 to 3.01 Å", "Au2": "4 Al (2 at 2.59, 1 at 2.74 and 1 at 2.76 Å), 1 Ga at 2.77 Å and 5 Au (2 at 2.94, 2 at 2.97 and 1 at 3.05 Å)", "Au3": "3 Ga (1 at 2.57 and 2 at 2.67 Å), 2 Al at 2.79 Å and 5 Au (1 at 2.91, 2 at 2.93 and 2 at 3.26 Å)", "Au4": "5 Al (1 at 2.60, 2 at 2.63 and 2 at 2.75 Å) and 4 Au (1 at 3.01, 1 at 3.05 and 2 at 3.06 Å)", "Au5": "3 Al (2 at 2.52 and 1 at 2.58 Å) and 6 Au (2 at 2.87, 2 at 3.06 and 2 at 3.26 Å)", "Au6": "3 Al (1 at 2.55 and 2 at 2.62 Å), 4 Au (2 at 2.93 and 2 at 2.94 Å) and 2 Ga at 3.07 Å", "Ga": "8 Au at 2.57 to 3.07 Å", "Al1 and Al2": "6 Au at 2.52 to 2.79 Å and 2 Al at 2.96 to 3.05 Å", "Al3": "7 Au at 2.59 to 2.75 Å and 2 Al at 3.13 Å"}, "shortest_distances_of_other_pairs_Å": {"Ga–Ga": 3.35, "Ga–Al": 3.98}, "lowest_mixture_of_other_formulas": [{"formula": "Au7Al4", "space_group": "P2_1/m", "share_of_atoms": 0.77, "formation_energy_eV_per_atom": -0.349, "structure_is_from": "our own calculations"}, {"formula": "AuGa", "space_group": "Pnma", "share_of_atoms": 0.2, "formation_energy_eV_per_atom": -0.219, "structure_is_from": "the Materials Project"}, {"formula": "AuAl2", "space_group": "Fm-3m", "share_of_atoms": 0.03, "formation_energy_eV_per_atom": -0.483, "structure_is_from": "the Materials Project"}], "energy_above_that_mixture_meV_per_atom": 51}, "structure": {"cell": {"a": 9.538, "b": 3.37, "c": 11.15, "beta": 104.02}, "sites": [["Au", "2e", 0.1267, 0.25, 0.2396], ["Au", "2e", 0.1246, 0.25, 0.88], ["Au", "2e", 0.194, 0.25, 0.5088], ["Au", "2e", 0.3716, 0.25, 0.1123], ["Au", "2e", 0.6301, 0.25, 0.6587], ["Au", "2e", 0.7316, 0.25, 0.2703], ["Ga", "2e", 0.996, 0.25, 0.6288], ["Al", "2e", 0.4172, 0.25, 0.8916], ["Al", "2e", 0.5669, 0.25, 0.42], ["Al", "2e", 0.8625, 0.25, 0.9407]], "relaxed_in": "r²SCAN", "before_relaxation": {"source": "a calculated one from the Alexandria database", "space_group": "P2_1/m", "cell": {"a": 9.578, "b": 3.448, "c": 11.193, "beta": 104.87}, "sites": [["Au", "2e", 0.1154, 0.25, 0.2356], ["Au", "2e", 0.1298, 0.25, 0.885], ["Au", "2e", 0.2035, 0.25, 0.507], ["Au", "2e", 0.3788, 0.25, 0.1181], ["Au", "2e", 0.6383, 0.25, 0.6585], ["Au", "2e", 0.7323, 0.25, 0.2702], ["Ga", "2e", 0.9996, 0.25, 0.6242], ["Al", "2e", 0.4164, 0.25, 0.8937], ["Al", "2e", 0.5606, 0.25, 0.4154], ["Al", "2e", 0.8581, 0.25, 0.9376]]}}, "notes_on_the_results": {"notes": ["Started from a learned potential's guess instead, DFT relaxes the crystal into another form, which isn't clearly lower.", "No lower state came from starting with parallel spins.", "Its electrons could fill whole bands, but these overlap the next by at least 1.94 eV."]}, "run_times": {"relaxation_and_ground_state": ["The learned potential PET-MAD, first guess at the structure, which DFT may not use (20 atoms): 12 s on 4 vCPUs (Intel Xeon).", "Our DFT code, r²SCAN single point, 2 runs (20 atoms, spin-polarised): 28 s (36 k-points) and 42 s (24 k-points) on 4 vCPUs (Intel Xeon).", "Our DFT code, r²SCAN single point, 8 runs (20 atoms): from 8 s (96 k-points, light settings) to 33 s (240 k-points) on 16 vCPUs (Intel Xeon), summing to 2.6 min.", "Our DFT code, r²SCAN relaxation, 5 runs (20 atoms): from 13 s (48 k-points, 4 steps) to 80 s (240 k-points, 8 steps) on 16 vCPUs (Intel Xeon), summing to 4.1 min.", "Our DFT code, r²SCAN single point with band energies (20 atoms, 140 k-points, bands at 201 k-points): 60 s on 16 vCPUs (Intel Xeon).", "Our DFT code, r²SCAN single point with density of states (20 atoms, 70 k-points, 560-point k-mesh for the density of states): 28 s on 16 vCPUs (Intel Xeon).", "Our DFT code, r²SCAN+SOC single point with density of states (20 atoms, 70 k-points, 560-point k-mesh for the density of states): 83 s on 16 vCPUs (AMD EPYC).", "Together these used 2.6 vCPU-hours."]}}